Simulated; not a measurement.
{"formula": "Pd2In3", "space_group": "P-3m1", "property": "relaxed structure and ground state", "method": {"name": "PBE", "program": "dft", "in_general": "The crystal is relaxed with density functional theory in a plane-wave PAW code, using PBE, a GGA functional, with spin. DFT starts from a learned potential's guess (PET-MAD or PET-OMat) where that lies near the starting structure, and from the starting structure too where the guess goes far. A few collinear magnetic orders are tried wherever a moment survives, and the relaxation keeps the starting symmetry unless such an order lowers it. All this is at 0 K, for perfectly ordered crystals, without zero-point energy, spin–orbit coupling, a Hubbard U or long-range dispersion forces."}, "structure": {"cell": {"a": 4.621, "c": 5.591}, "sites": [["Pd", "2d", "1/3", "2/3", 0.1476], ["In", "1a", 0, 0, 0], ["In", "2d", "1/3", "2/3", 0.6436]], "relaxed_in": "PBE", "starting_structure": "a calculated one from the Materials Project", "before_relaxation": {"space_group": "P-3m1", "cell": {"a": 4.561, "c": 5.564}, "sites": [["Pd", "2d", "1/3", "2/3", 0.15], ["In", "1a", 0, 0, 0], ["In", "2d", "1/3", "2/3", 0.6449]]}}, "values": {"volume_Å3_per_atom": 20.68, "density_g_per_cm3": 8.95, "formation_energy_eV_per_atom": -0.465, "band_gap_eV": 0.0, "magnetic_order": "none"}, "notes_on_the_results": {"notes": ["Relaxed Pd₂In₃: space group P-3m1, 5 atoms in the primitive cell, 20.68 Å³ per atom, 8.95 g/cm³", "Neighbours: Pd has 8 In at 2.77 to 2.91 Å and 3 Pd at 3.14 Å. In1 has 6 Pd at 2.79 Å and 6 In at 3.33 Å. In2 has 5 Pd (1 at 2.77, 1 at 2.82 and 3 at 2.91 Å) and 6 In (3 at 3.11 and 3 at 3.33 Å).", "Formation energy: −0.465 eV per atom, from fcc Pd (space group Fm-3m) and tetragonal In (space group I4/mmm).", "Magnetism: no moments. No lower state came from starting with parallel spins.", "Band gap (PBE): none, so it is a metal. The density of states at the Fermi level, averaged over about 0.1 eV, is 0.30 per eV per atom."]}, "run_times": {"this_calculation": ["PBE single point, 5 runs (5 atoms): from 4 s (100 k-points, spin-polarised) to 5 s (448 k-points, spin-polarised, light settings) on 4 vCPUs (AMD EPYC), summing to 23 s.", "PBE relaxation, 2 runs (5 atoms): 9 s (448 k-points, 6 steps) and 9 s (972 k-points, 5 steps) on 4 vCPUs (AMD EPYC).", "PBE single point with band energies (5 atoms, 525 k-points, bands at 231 k-points): 9 s on 4 vCPUs (AMD EPYC).", "Together these used 3.3 vCPU-minutes."]}}